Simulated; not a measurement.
{"formula": "YTaO4", "space_group": "P2_1/c", "property": "electric field gradients and quadrupole couplings", "method": {"name": "r²SCAN", "program": "dft", "known_error": "In our tests on 74 crystals, 83 quadrupole couplings of various elements lay typically 10% from the measured ones, and within 25% four times in five, though small ones can be far off."}, "notes": ["The gradients are for atoms at rest. Vzz is the tensor's principal value of largest size. A coupling is the size of eQVzz/h, for the isotope's tabulated quadrupole moment Q (Stone, IAEA, INDC(NDS)-0833, 2021). A site's number counts its element's sites in the structure's order.", "Spin–orbit coupling is left out, which can move the gradients at and beside Ta. In our tests it moved some heavy elements' by next to nothing, and Bi's in Bi₂Se₃ by over half.", "The remaining notes are on the crystal's structure and ground state.", "In a wide-gap oxide of Ti, V, Nb, Ta, Mo or W, the gap in r²SCAN is typically 0 to 15% below the measured edge of absorption, by our tests."], "caution": "The crystal's structure or ground state is in some doubt; see the notes after the results.", "structure": {"cell": {"a": 5.847, "b": 4.958, "c": 5.769, "beta": 110.11}, "sites": [["Y", "2a", 0, 0, 0], ["Ta", "2d", 0.5, 0, 0.5], ["O", "4e", 0.1766, 0.1584, 0.3821], ["O", "4e", 0.3793, 0.715, 0.6844]], "relaxed_in": "r²SCAN", "starting_structure": "a calculated one from the Alexandria database"}, "values": {"sites": {"Y": {"Vzz_1e21_V_per_m2": 14.5, "asymmetry": 0.33}, "Ta": {"Vzz_1e21_V_per_m2": -32.4, "asymmetry": 0.31, "isotope": "181Ta", "quadrupole_coupling_size_MHz": 2483, "highest_NQR_line_MHz": 527}, "O1": {"Vzz_1e21_V_per_m2": 0.71, "asymmetry": 0.7, "Vzz_axis": "at 82° to its shortest bond (to Ta)", "isotope": "17O", "quadrupole_coupling_size_MHz": 0.439, "highest_NQR_line_MHz": 0.122}, "O2": {"Vzz_1e21_V_per_m2": 2.55, "asymmetry": 0.49, "Vzz_axis": "at 23° to its shortest bond (to Ta)", "isotope": "17O", "quadrupole_coupling_size_MHz": 1.58, "highest_NQR_line_MHz": 0.455}}}, "ground_state": {"method": "r²SCAN", "program": "dft", "energy_above_hull_meV_per_atom": 83, "magnetic_order": "none"}, "notes_on_the_results": {"notes": ["By Löwdin's projections, O1's p orbital along the axis of Vzz holds 1.66 electrons, and the two across it 1.67 each on average; O2's p orbital along the axis of Vzz holds 1.62 electrons, and the two across it 1.69 each on average. These counts move charge from anions to cations, so they compare only between sites with like neighbours, and to about 0.03 electron. In our tests an imbalance of under 0.2 electron followed the gradient poorly.", "The remaining notes are on the crystal's structure and ground state.", "The crystal lies 83 meV per atom above another structure of this formula, a measured one (COD 1535553) in space group P2/c."]}, "run_times": {"this_property": ["r²SCAN single point with electric field gradients (12 atoms, 240 k-points): 13 s on 4 vCPUs (AMD EPYC).", "r²SCAN single point (12 atoms, 240 k-points): 18 s on 4 vCPUs (AMD EPYC).", "Together these used 2.1 vCPU-minutes."]}}